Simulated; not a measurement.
{"formula": "Sr2FeAmO6", "space_group": "Fm-3m", "property": "electric field gradients and quadrupole couplings", "method": {"name": "r²SCAN+U (U = 2.5 eV on Fe)", "program": "dft", "known_error": "In our tests on 74 crystals, none a known magnet or with a U, 83 quadrupole couplings lay typically 10% from the measured ones, but small ones can be far off, and in four salts with nearly degenerate d orbitals Fe's Mössbauer splittings were mostly 1.6 to 3 times too large."}, "notes": ["The gradients are for atoms at rest. Vzz is the tensor's principal value of largest size. A coupling is the size of eQVzz/h, for the isotope's tabulated quadrupole moment Q (Stone, IAEA, INDC(NDS)-0833, 2021).", "Spin–orbit coupling is left out, which can move the gradients at and beside Am. In our tests it moved some heavy elements' by next to nothing, and Bi's in Bi₂Se₃ by over half.", "The gradients are those of the magnetic state, whose order, uneven filling of the orbitals or slight distortion can give a site a gradient or an asymmetry that the structure's symmetry forbids. Where it makes a site's atoms differ, the largest is given. An NQR line leaves out the hyperfine field of that order, which would split it.", "The remaining notes are on the crystal's structure and ground state.", "Nearly all the compounds of Am from which the hull is built are copies of like elements' compounds, so a missing competing phase is likelier than usual.", "A partly filled 5f shell has several states in r²SCAN, and a calculation can end in one that is up to 0.1 eV per atom above the lowest, with another gap and another ranking of the magnetic orders. In our tests against measurement, r²SCAN bound trivalent americium too weakly, by about 0.8 eV for each Am atom, and tetravalent by 0.4. So it can make americium divalent where it really isn't.", "The ground state's moments on americium are the spins alone, without the orbital moments that spin–orbit coupling brings. In trivalent americium, the usual kind, the orbital moment cancels the spin, so americium may really have no moment.", "r²SCAN puts the filled 5f levels of americium too high and the empty ones too low, so the real gap may be much wider than r²SCAN's, as it was by 1.5 to 2 eV in our tests of three dioxides.", "r²SCAN+U can choose the wrong magnetic order, or give one to a crystal that really has none."], "structure": {"cell": {"a": 8.166}, "sites": [["Sr", "8c", 0.25, 0.25, 0.25], ["Fe", "4a", 0, 0, 0], ["Am", "4b", 0.5, 0.5, 0.5], ["O", "24e", 0.242, 0, 0]], "relaxed_in": "r²SCAN+U (U = 2.5 eV on Fe)", "starting_structure": "a guess, made by putting other elements into another crystal's structure, with its cell estimated from like compounds, by learned potentials and a fit to DFT's volumes"}, "values": {"sites": {"Sr": {"Vzz_1e21_V_per_m2": 0.0}, "Fe": {"Vzz_1e21_V_per_m2": 0.0}, "Am": {"Vzz_1e21_V_per_m2": 0.0}, "O": {"Vzz_1e21_V_per_m2": 5.39, "asymmetry": 0.0, "Vzz_axis": "along ⟨100⟩ (along its bonds to Am and Fe)", "isotope": "17O", "quadrupole_coupling_size_MHz": 3.34, "highest_NQR_line_MHz": 1.0}}}, "ground_state": {"method": "r²SCAN+U", "program": "dft", "energy_above_hull_meV_per_atom": 29, "magnetic_order": "ferromagnetic"}, "notes_on_the_results": {"notes": ["Among the atoms of O, Vzz lies along 3 different directions.", "By Löwdin's projections, O's p orbital along the axis of Vzz holds 1.54 electrons, and the two across it 1.69 each on average. These counts move charge from anions to cations, so they compare only between sites with like neighbours, and to about 0.03 electron. In our tests an imbalance of under 0.2 electron followed the gradient poorly.", "The remaining notes are on the crystal's structure and ground state.", "The crystal lies 29 meV per atom above another structure of this formula, one built by analogy with a form of Sr₂FeUO₆, in space group P2_1/c."]}, "run_times": {"this_property": ["r²SCAN+U single point with electric field gradients (10 atoms, 7×7×7 k-mesh, spin-polarised): 16 s on 4 vCPUs (Intel Xeon).", "r²SCAN+U single point (10 atoms, 7×7×7 k-mesh, spin-polarised): 17 s on 4 vCPUs (Intel Xeon).", "Together these used 2.2 vCPU-minutes."]}}